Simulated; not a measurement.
{"formula": "Hf3Pt4", "space_group": "R-3", "property": "relaxed structure and formation energy", "method": {"name": "r²SCAN", "program": "our DFT code", "known_error": "On alloys and other crystals with few anions or none in our tests, it missed measured formation enthalpies by 0.05 eV per atom and volumes by 1.5% on average. Its competing phases and elements may have used one too. Put on one zero, their energies agreed within 0.13 meV per atom in nine of ten, but about one magnetic run in fifty ended in another state."}, "notes": ["A learned potential took the relaxation's first steps, and DFT finished it. No distortion of lower symmetry was looked for, except any that an order of spins or orbitals brings, so the crystal may be unstable against one.", "The values with spin–orbit coupling rest on a further run, with no atom moved. All the others leave it out. In our tests on six compounds, our DFT code and VASP differed by 0.01 eV per atom on average in the coupling's effect on the formation energy.", "The hull is built from a list of measured and predicted phases of these elements, in the same method. Most of those were relaxed by a learned potential and then loosely by DFT, which in a few left the potential's cell as it was.", "In our tests the cohesive energies of 22 transition metals missed by 0.4 eV per atom on average, and a compound carries its elements' errors in proportion.", "The states at the Fermi level are averaged over about 0.1 eV.", "A label such as Pt1 counts that element's sites, in the structure's order.", "The formation energy is relative to hcp Hf and fcc Pt.", "Our list of phases has no other structure of this formula, so none was compared."], "structure": {"cell": {"a": 12.465, "c": 5.544}, "sites": [["Hf", "18f", 0.0438, 0.2177, 0.2227], ["Pt", "3a", 0, 0, 0], ["Pt", "3b", 0, 0, 0.5], ["Pt", "18f", 0.0528, 0.2673, 0.7087]], "relaxed_in": "r²SCAN", "before_relaxation": {"source": "a calculated one from the Materials Cloud three-dimensional crystals database, as copied in the data set Massive Atomic Diversity", "space_group": "R-3", "cell": {"a": 12.382, "c": 5.504}, "sites": [["Hf", "18f", 0.044, 0.2178, 0.2227], ["Pt", "3a", 0, 0, 0], ["Pt", "3b", 0, 0, 0.5], ["Pt", "18f", 0.0528, 0.267, 0.7089]]}}, "values": {"formation_energy_eV_per_atom": -1.174, "energy_above_hull_meV_per_atom": 31, "cohesive_energy_eV_per_atom": 7.15, "band_gap_eV": 0.0, "states_at_fermi_level_per_eV_per_atom": 0.48, "unenhanced_sommerfeld_coefficient_mJ_per_K2_per_mol_of_atoms": 1.13, "density_g_per_cm3": 17.57, "volume_Å3_per_atom": 17.76, "magnetic_order": "none", "formation_energy_with_spin_orbit_eV_per_atom": -1.157, "band_gap_with_spin_orbit_eV": 0.0, "states_at_fermi_level_with_spin_orbit_per_eV_per_atom": 0.51, "dimensions_of_bonding": 3, "is_polar": false, "nearest_neighbours_Å": {"Hf–Pt": 2.7, "Pt–Pt": 2.77}, "neighbours": {"Hf": "9 Pt at 2.70 to 3.05 Å and 5 Hf (1 at 3.22, 2 at 3.50 and 2 at 3.59 Å)", "Pt1": "2 Pt at 2.77 Å and 6 Hf at 2.78 Å", "Pt2": "8 Pt (2 at 2.77 and 6 at 3.27 Å) and 6 Hf at 2.92 Å", "Pt3": "7 Hf at 2.70 to 3.05 Å and 4 Pt (1 at 2.83, 2 at 2.89 and 1 at 3.27 Å)"}, "lowest_mixture_of_other_formulas": [{"formula": "Hf7Pt10", "space_group": "Cmce", "share_of_atoms": 0.809, "formation_energy_eV_per_atom": -1.201, "structure_is_by_analogy": true}, {"formula": "HfPt", "space_group": "Cmcm", "share_of_atoms": 0.191, "formation_energy_eV_per_atom": -1.221, "structure_is_from": "the Materials Project"}], "energy_above_that_mixture_meV_per_atom": 31}, "notes_on_the_results": {"notes": ["No lower state came from starting with parallel spins."]}, "run_times": {"relaxation_and_ground_state": ["The learned potential PET-MAD, first guess at the structure, which DFT may not use (14 atoms): 13 s on 4 vCPUs (AMD EPYC).", "Our DFT code, r²SCAN single point, 2 runs (14 atoms): 12 s (135 k-points, light settings) and 37 s (54 k-points, spin-polarised) on 4 vCPUs (AMD EPYC).", "Our DFT code, r²SCAN single point, 3 runs (14 atoms): from 11 s (135 k-points, spin-polarised, light settings) to 17 s (432 k-points) on 16 vCPUs (AMD EPYC), summing to 39 s.", "Our DFT code, r²SCAN relaxation (14 atoms, 175 k-points, 5 steps): 46 s on 16 vCPUs (Intel Xeon).", "Our DFT code, r²SCAN single point with band energies (14 atoms, 175 k-points, bands at 197 k-points): 22 s on 16 vCPUs (AMD EPYC).", "Our DFT code, r²SCAN single point with density of states (14 atoms, 112 k-points, 896-point k-mesh for the density of states): 19 s on 16 vCPUs (AMD EPYC).", "Our DFT code, r²SCAN+SOC single point with density of states (14 atoms, 112 k-points, 896-point k-mesh for the density of states): 73 s on 16 vCPUs (AMD EPYC).", "Together these used 57 vCPU-minutes."]}}